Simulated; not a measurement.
{"formula": "CsNaRuCl6", "space_group": "C2", "property": "orbital make-up of the electronic states", "method": {"name": "r²SCAN+rVV10, with Löwdin's projections of the states", "program": "our DFT code", "known_error": "In our tests on 61 crystals, our DFT code and VASP agreed within 0.05 eV on a centre and 1 point on a share nine times in ten, but another choice of orbitals often changes a share by 10 to 60% of itself, and typically moves a centre by 0.1 eV, or by 0.3 for an early metal's d and 0.7 for a metal's p."}, "notes": ["Our DFT code projects the states on free atoms' orbitals, made orthogonal by Löwdin's method, and our own script averages over energy, so counts and shares are approximate.", "A shell's centre is the mean energy of the middle 80% of its filled states, over all its element's atoms, and its marks are the means around their 10% and 90% points. Its count includes its share of the bonds, so a formally empty shell has one too.", "Energies are from the valence-band top, and states are counted down to −12 eV, or −17 for Cs 5p and Cl 3p. A shell may have gaps between its marks, so its centre is a mean and needn't be a level. Weight in a distant band can pull a mark far out, and the centre too.", "The shares of the highest filled and the lowest empty state are means over any states that are degenerate with them. Those within 0.3 eV can differ, since a flatter band nearby can outweigh that state.", "The rest of the states lies in shells that aren't named, such as most elements' outer s, or in no orbital, as between the atoms. Most metals' empty p shells aren't projected on, so their neighbours' counts and shares take in part of that weight.", "The empty d shell of Cs isn't projected on, so the other atoms' shares take in part of that weight.", "These states are calculated without spin–orbit coupling, which would split Cs 5p.", "The remaining notes are on the crystal's structure and ground state.", "Without a U, the gap in r²SCAN+rVV10 of a compound with moments on an open d shell can be several times too narrow.", "r²SCAN+rVV10 can choose the wrong magnetic order, or give one to a crystal that really has none."], "caution": "The crystal's structure or ground state is in some doubt; see the notes after the results.", "values": {"filled_shells": {"Cs 5p": {"electrons_per_atom": 6.0, "centre_eV": -7.28, "lower_mark_eV": -7.3, "upper_mark_eV": -6.9}, "Ru 4d": {"electrons_per_atom": 6.2, "centre_eV": -3.44, "lower_mark_eV": -5.0, "upper_mark_eV": -0.4}, "Cl 3p": {"electrons_per_atom": 5.5, "centre_eV": -2.59, "lower_mark_eV": -4.6, "upper_mark_eV": -1.3}}, "shares_within_0.3_eV_of_the_valence_band_top_percent": {"Ru 4d": 63, "Cl 3p": 35, "the rest": 2}, "shares_within_0.3_eV_of_the_conduction_band_bottom_percent": {"Ru 4d": 69, "Cl 3p": 28, "the rest": 2}, "shares_of_the_highest_filled_state_percent": {"Ru 4d": 62, "Cl 3p": 37, "the rest": 1}, "shares_of_the_lowest_empty_state_percent": {"Ru 4d": 69, "Cl 3p": 28, "the rest": 3}}, "structure": {"cell": {"a": 6.935, "b": 11.113, "c": 7.461, "beta": 92.14}, "sites": [["Cs", "2a", 0, 0, 0], ["Na", "2b", 0, 0.6847, 0.5], ["Ru", "2b", 0, 0.3326, 0.5], ["Cl", "4c", 0.1499, 0.4833, 0.6718], ["Cl", "4c", 0.1609, 0.1884, 0.6758], ["Cl", "4c", 0.2458, 0.8269, 0.7007]], "relaxed_in": "r²SCAN+rVV10", "starting_structure": "a calculated one from the Alexandria database"}, "ground_state": {"method": "r²SCAN+rVV10", "program": "our DFT code", "energy_above_hull_meV_per_atom": 82, "magnetic_order": "antiferromagnetic"}, "notes_on_the_results": {"notes": ["The highest energy at which Cs 5p holds most of the states is −7.22 eV, and the next band begins 2.10 eV above that.", "The remaining notes are on the crystal's structure and ground state.", "The crystal's relaxation began in space group P312 with 9 atoms in the primitive cell, and didn't keep that symmetry.", "The ground state leaves out spin–orbit coupling, which is strong on Ru, and can change or remove the moments, and with them the order and any gap."]}, "run_times": {"this_property": ["Our DFT code, r²SCAN+rVV10 single point with density of states (18 atoms, 60 k-points, 320-point k-mesh for the density of states, spin-polarised): 2.5 min on 16 vCPUs (Intel Xeon)."]}}